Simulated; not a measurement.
{"formula": "POCl3", "space_group": "Pnma", "property": "spin–orbit splittings at the band edges", "method": {"name": "r²SCAN with spin–orbit coupling", "program": "dft", "known_error": "In our tests on 11 semiconductors with no atom heavier than tellurium, r²SCAN's split-off energies were typically 5% under the measured ones (in Carrier and Wei, arXiv:cond-mat/0403409), while its gaps are usually too narrow, and its spin splittings have had only one test against measurement (Sakano et al., arXiv:1205.3005)."}, "notes": ["The bands, and so the gap, were made self-consistent with spin–orbit coupling, with no atom moved.", "The crystal has an inversion, which with time reversal keeps every level twofold, so no band's spins are split.", "The remaining notes are on the crystal's structure and ground state.", "A measured crystal that otherwise matches it is reported with a distortion to a lower symmetry, which the calculated one lacks.", "In a crystal of molecules, the gap in r²SCAN+rVV10 was typically 35 to 45% narrower than by G₀W₀ in our tests."], "caution": "The crystal's structure or ground state is in some doubt; see the notes after the results.", "structure": {"cell": {"a": 8.958, "b": 9.158, "c": 5.739}, "sites": [["P", "4c", 0.1883, 0.25, 0.1402], ["O", "4c", 0.3348, 0.25, 0.0281], ["Cl", "4c", 0.0188, 0.25, 0.9149], ["Cl", "8d", 0.1528, 0.077, 0.3437]], "relaxed_in": "r²SCAN+rVV10", "starting_structure": "a measured one from the Crystallography Open Database"}, "values": {"r²SCAN_gap_without_the_coupling_eV": 5.09, "r²SCAN_gap_with_the_coupling_eV": 5.09, "valence_top_at": "Γ", "conduction_bottom_at": "Γ", "valence_spin_splitting_meV": 0, "valence_spin_splitting_coefficient_α_eV_Å": 0, "conduction_spin_splitting_meV": 0, "conduction_spin_splitting_coefficient_α_eV_Å": 0}, "ground_state": {"method": "r²SCAN+rVV10", "program": "dft", "energy_above_hull_meV_per_atom": 0, "magnetic_order": "none"}, "notes_on_the_results": {"notes": ["Without the coupling, neither edge is a threefold level that lies clear of the other bands, so no split-off energy is given.", "The remaining notes are on the crystal's structure and ground state.", "The crystal's relaxation began in space group Pna2_1 with 20 atoms in the primitive cell, and ended within 0.03 Å of the higher symmetry of space group Pnma.", "Learned potentials relaxed some other structures of this formula and put them higher, and DFT didn't calculate them, so one may still be lower."]}, "run_times": {"this_property": ["r²SCAN single point, 2 runs (20 atoms): 14 s (24 k-points) and 22 s (90 k-points) on 4 vCPUs (AMD EPYC).", "r²SCAN single point with band energies (20 atoms, 24 k-points, bands at 35 k-points): 9 s on 16 vCPUs (AMD EPYC).", "r²SCAN single point with band energies, 2 runs (20 atoms, 24 k-points): 18 s (bands at 15 k-points) and 18 s (bands at 12 k-points) on 4 vCPUs (AMD EPYC).", "r²SCAN+SOC single point with band energies (20 atoms, 24 k-points, with a search for the band edges over many further k-points): 21 s on 16 vCPUs (AMD EPYC).", "Together these used 13 vCPU-minutes."]}}